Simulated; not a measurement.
{"formula": "PuGa2", "space_group": "P6/mmm", "property": "optical response and colour of a metal", "method": {"name": "r²SCAN", "program": "dft", "known_error": "In our tests on 21 metals, its reflectance near 633 nm missed the measured one by 4 percentage points in the median, but by 19 to 28 in copper, TiN and AuAl₂, and in an earlier test by 38 in VN."}, "notes": ["The spectrum is that of independent particles, without local fields or spin–orbit coupling. The free electrons' damping isn't calculated, but taken as 0.1 eV. The transitions between bands are smeared by 0.1 eV, and their lifetimes, which would smooth peaks and dips, are left out.", "A reflectance is a flat surface's at normal incidence, and the colour is that of its mirror reflection in daylight. They and ε are means over polarisations. The film is free-standing and has that mean ε, and the sunlight is AM1.5G. The sphere is far smaller than the wavelength, and a value for a range is a mean over photon energy.", "These are the figures of the magnetic order that is given, and can change much with that order. The plasma energy and colour can be far off if the moments are false. Correlation, which makes the electrons of a narrow f band heavier, is left out, so the real plasma energies are probably lower. r²SCAN misplaces the f levels of Pu, so the transitions from or to them are unreliable.", "The lowest plasmon is taken as the first energy at which ε₁ rises through zero with an ε₂ under 2, or under 5 if that zero is sharp. The strongest peak of energy loss can lie far higher. Over 8 eV ε₁ often grazes zero, so the plasmon can be many eV wide, and another zero could have counted. Its energy hasn't been tested against measurement.", "The remaining notes are on the crystal's structure and ground state.", "A partly filled 5f shell has several states in r²SCAN, and a calculation can end in one that is up to 0.1 eV per atom above the lowest, with another gap and another ranking of the magnetic orders. In our tests, r²SCAN's volumes for metals with moments on plutonium ran from 6% too small to 10% too large.", "The ground state's moments on plutonium are the spins alone, without the orbital moments that spin–orbit coupling brings. The real moments on plutonium, and their order, may be quite different, and in many such metals they vanish.", "DFT can miss strong correlation in the 5f bands of plutonium, so the real states at the Fermi level may be quite different.", "r²SCAN can give a metal moments that are too large, or that the real one lacks, and can choose the wrong order."], "caution": "The crystal's structure or ground state is in some doubt; see the notes after the results.", "structure": {"cell": {"a": 4.521, "c": 3.441}, "sites": [["Pu", "1a", 0, 0, 0], ["Ga", "2d", "1/3", "2/3", 0.5]], "relaxed_in": "r²SCAN", "starting_structure": "a calculated one from the Materials Project"}, "values": {"unscreened_plasma_energy_of_free_electrons_eV": 4.33, "least_unscreened_plasma_energy_over_polarisations_eV": 3.74, "polarisation_of_plasmon_and_onset": "along c", "lowest_plasmon_eV": 14.1, "interband_onset_eV": null, "reflectance_percent": {"450 nm": 52, "550 nm": 50, "633 nm": 51, "650 nm": 51}, "permittivity_at_633_nm": {"ε1": 3.9, "ε2": 20}, "interband_ε2": {"0.5 eV": 33, "0.75 eV": 22, "1 eV": 17, "1.25 eV": 20, "1.5 eV": 24, "2 eV": 20, "3 eV": 18, "5 eV": 9.2}, "colour_CIELAB": {"L*": 76, "a*": 1, "b*": -1, "C*": 1}, "sunlight_absorbed_by_an_opaque_piece_percent": 46, "daylight_through_a_10_nm_film_percent": 23, "width_of_hyperbolic_range_eV": 0.0, "absorption_of_a_small_sphere_in_water_um2_per_um3": {"400 to 700 nm": 12, "700 to 1350 nm": 5.2}, "mean_interband_ε2_from_800_to_2500_nm": 21}, "ground_state": {"method": "r²SCAN", "program": "dft", "energy_above_hull_meV_per_atom": 0, "magnetic_order": "ferromagnetic", "kind_of_order_is_decided_in_this_method": false}, "notes_on_the_results": {"notes": ["The free electrons' plasma energy is 4.33 eV (3.7 across c and 5.3 along c). The plasmon is given for light polarised along c, where the crystal conducts best. That polarisation's ε₁ first rises through zero at 1.08 eV, but with an ε₂ of 17 that is too damped to count as a plasmon. The lowest zero that is sharp, or has little loss, is the plasmon at 14.10 eV.", "Up to 8 eV, the mean ε₂ of the transitions between bands has a local peak of 24 at 1.6 eV. For light polarised along c, the ε₂ of the transitions between bands is already over 1 at 0.3 eV, the lowest energy that is looked at, so no onset is given. A clear window, in which it stays under 1 just above the plasmon, is looked for only where the plasmon lies under 5 eV.", "At 633 nm, by axis, ε is 7.7 + 17i across c and −3.7 + 28i along c. Depending on the polarisation, it reflects 46% across c and 61% along c, a contrast of 16 points by the unrounded values.", "The absorption of a small sphere of it in water has no strong, clear peak between 0.5 and 5 eV, but rises to 59 μm² per μm³ by 5 eV. The sphere's plasmon needs ε₁ near −3.5 and a small ε₂.", "From 2.59 eV to 3.43 eV, ε₁ is negative for one polarisation and positive for another, and that is the widest of several such stretches. But to count as hyperbolic it has to be larger in size than ε₂ in both, and no such range is 0.05 eV wide. Within that stretch it comes nearest at 3.00 eV, where ε is 4.7 + 19i across c and −2.8 + 16i along c.", "The remaining notes are on the crystal's structure and ground state.", "The magnetic order is undecided, since the lowest states are too close to rank with confidence.", "Spin–orbit coupling takes the ground state's density of states at the Fermi level from 0.75 to 0.94 per eV per atom. So large a change may come from a sharp peak, and is then unreliable."]}, "run_times": {"this_property": ["r²SCAN single point with independent-particle optics (3 atoms, 4,864 k-points, 31 empty bands, spin-polarised): 21 min on 4 vCPUs (AMD EPYC)."]}}